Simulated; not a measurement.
{"formula": "Na2S5", "space_group": "Pnma", "property": "Seebeck coefficient against doping and temperature", "of": {"carriers": "holes"}, "method": {"name": "Boltzmann equation at a constant relaxation time, on r²SCAN's bands with spin–orbit coupling", "program": "The DFT code and BoltzTraP2 26.3.1", "known_error": "In our only tests with gaps over 1 eV in r²SCAN, on three oxides and TiCoSb, whose gaps reach 2.2 eV, it fell short of all 14 measured coefficients, typically by a third. Our checks add no k-points between the lines that a note describes, so a value can occasionally be off by several times what they show, above all where many bands cross near an edge, as in a supercell."}, "notes": ["Each mass is that of one parabolic band with as many holes and the same conductivity or Seebeck coefficient.", "The values without an axis are for grains of all orientations side by side.", "While one sign of carrier conducts, the coefficient depends on how the relaxation time changes with energy, and not on its length. The second set of values has scattering in proportion to the density of states, which in doped crystals missed measurements by more, nearly always falling short, and sometimes had the wrong sign.", "The highest power factor is sought among the dopings of 10¹⁷ to 10²¹ per cm³ that give the coefficient the carriers' own sign, and leave the Fermi level within 0.5 eV of the gap.", "Doping only moves the Fermi level in the static crystal's bands, which is crude at 10²¹ per cm³. Phonon drag and polarons are left out, and whether the crystal can be so doped or so heated isn't calculated.", "The remaining notes are on the crystal's structure and ground state.", "The gap in r²SCAN is typically 20 to 30% too narrow, by our tests."], "values": {"net_doping_per_cm3": [1e+18, 1e+19, 1e+20, 1e+21], "seebeck_coefficient_microvolt_per_K": {"300 K": [643, 445, 251, 82], "600 K": [723, 525, 328, 141], "900 K": [768, 570, 372, 179]}, "seebeck_coefficient_with_scattering_by_density_of_states_microvolt_per_K": {"300 K": [588, 390, 199, 40], "600 K": [672, 474, 277, 94], "900 K": [722, 523, 326, 136]}, "seebeck_coefficient_by_axis_microvolt_per_K": {"a": {"300 K": [648, 450, 256, 92], "600 K": [736, 537, 340, 156], "900 K": [784, 585, 388, 196]}, "b": {"300 K": [640, 442, 247, 74], "600 K": [709, 510, 312, 119], "900 K": [744, 546, 347, 150]}, "c": {"300 K": [644, 447, 254, 89], "600 K": [739, 541, 344, 162], "900 K": [790, 592, 394, 204]}}, "conductivity_over_relaxation_time_1e18_per_ohm_m_s": {"300 K": [0.014, 0.14, 1.4, 11], "600 K": [0.011, 0.11, 1.0, 8.9], "900 K": [0.0082, 0.082, 0.81, 7.1]}, "conductivity_over_relaxation_time_by_axis_1e18_per_ohm_m_s": {"a": {"300 K": [0.011, 0.11, 1.0, 8.9], "600 K": [0.0086, 0.086, 0.85, 7.5], "900 K": [0.0071, 0.071, 0.7, 6.4]}, "b": {"300 K": [0.022, 0.22, 2.1, 16], "600 K": [0.015, 0.15, 1.5, 12], "900 K": [0.011, 0.11, 1.1, 8.8]}, "c": {"300 K": [0.01, 0.099, 0.97, 8.4], "600 K": [0.0081, 0.08, 0.79, 7.1], "900 K": [0.0068, 0.068, 0.67, 6.2]}}, "undoped_seebeck_coefficient_microvolt_per_K": {"900 K": -171}, "undoped_seebeck_coefficient_with_scattering_by_density_of_states_microvolt_per_K": {"900 K": -153}, "undoped_seebeck_coefficient_by_axis_microvolt_per_K": {"a": {"900 K": -111}, "b": {"900 K": null}, "c": {"900 K": -403}}, "undoped_conductivity_over_relaxation_time_1e18_per_ohm_m_s": {"900 K": 4.8e-05}, "undoped_conductivity_over_relaxation_time_by_axis_1e18_per_ohm_m_s": {"a": {"900 K": 3.9e-05}, "b": {"900 K": 5.5e-05}, "c": {"900 K": 5e-05}}, "undoped_carriers_of_each_sign_per_cm3": {"900 K": 2500000000000000.0}, "fermi_level_below_the_valence_band_top_eV": {"300 K": [-0.13, -0.07, -0.01, 0.09], "600 K": [-0.32, -0.2, -0.08, 0.06], "900 K": [-0.54, -0.36, -0.18, 0.02]}, "conductivity_mass_in_electron_masses": {"300 K": [2.0, 2.0, 2.0, 2.5], "600 K": [2.6, 2.6, 2.7, 3.2], "900 K": [3.4, 3.4, 3.5, 3.9]}, "seebeck_mass_in_electron_masses": {"300 K": [3.2, 3.2, 3.2, 2.9], "600 K": [3.0, 3.0, 3.0, 2.8], "900 K": [2.8, 2.8, 2.8, 2.7]}, "highest_power_factor_over_relaxation_time_1e10_W_per_m_K2_s": {"300 K": 11, "600 K": 19, "900 K": 23}, "doping_at_that_power_factor_per_cm3": {"300 K": 3e+20, "600 K": 6e+20, "900 K": 1e+21}, "seebeck_coefficient_at_that_power_factor_microvolt_per_K": {"300 K": 158, "600 K": 176, "900 K": 182}, "gap_of_these_bands_eV": 2.0}, "structure": {"cell": {"a": 7.689, "b": 14.558, "c": 5.806}, "sites": [["Na", "4a", 0, 0, 0], ["Na", "4c", 0.0542, 0.25, 0.2085], ["S", "4c", 0.3591, 0.25, 0.7252], ["S", "8d", 0.0424, 0.6342, 0.3877], ["S", "8d", 0.2031, 0.6027, 0.6617]], "relaxed_in": "r²SCAN", "starting_structure": "a measured one from the Crystallography Open Database"}, "ground_state": {"method": "r²SCAN", "program": "dft", "energy_above_hull_meV_per_atom": 0, "magnetic_order": "none"}, "notes_on_the_results": {"notes": ["The bands have a gap of 2.00 eV, against a gap of 2.00 eV without spin–orbit coupling.", "The sums count the calculated bands' states within 1.2 eV of the band edges, with BoltzTraP2's limit on the Fermi function's argument (fd._FD_XMAX) set to 60. For the second set, our script finds the mean squared velocity at each energy in bins of 0.005 meV, on up to eight randomly shifted k-meshes.", "BoltzTraP2 interpolated the bands from 558 k-points that symmetry leaves distinct, and misses further points near the edges by about 2 meV. The crystal's lattice planes lie up to 14.6 Å apart, so each k-point near a band edge was put on a line of 16 across the zone, at right angles to those planes. As a check, the sums were repeated with lines of half as many, and with a Fourier series that is smoother from one line to the next, each time with other random shifts. That changes the given tables of Seebeck coefficients and conductivities by 5% or less, with a coefficient's size taken as at least 86 μV/K and at most 500. Any that it changes by over 5%, or doesn't give, is null, as is an axis's coefficient wherever its conductivity is. So is any mass or power factor that rests on one, or itself changes by over 10%, or whose best doping isn't settled.", "The undoped values hang on the gap, and the coefficient above all on the assumption that electrons and holes have the same relaxation time. At 900 K they hold only for a perfect crystal, since a real one's defects can outnumber so few carriers. At 300 and 600 K so few carriers cross the gap that they aren't given."]}, "run_times": {"this_property": ["r²SCAN+SOC single point with band energies, 3 runs (28 atoms, 18 k-points): from 31 s (bands at 18 k-points) to 2.8 min (bands at 89 k-points) on 16 vCPUs, summing to 4.2 min.", "r²SCAN+SOC single point with band energies, 3 runs (28 atoms, 18 k-points, bands at 151 k-points): 4.0 to 6.6 min each on 16 vCPUs (Intel Xeon), summing to 15 min.", "BoltzTraP2, band interpolation and Boltzmann transport, 3 runs (28 atoms, 18 bands): from 9 s (299 irreducible k-points) to 20 s (558 irreducible k-points) on 4 vCPUs (AMD EPYC), summing to 44 s.", "Together these used 5.1 vCPU-hours."]}}